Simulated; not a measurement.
{"series": "Guests put into the same voids of amorphous TiB₂", "what_changes": "the guest", "about": "These values are gathered from the members' own records, and the series may have further members that aren't given here. A pair of members is compared in the methods that have both. The methods disagree on it if two put it in opposite orders, each by more than any stated margin, and it's otherwise too close to tell if one is within that margin. Signs are counted likewise. A percentage is null where the mean size is within the margin. Agreement between methods doesn't show that they're right.", "quantities": [{"quantity": "the mean solution energy of an extra atom that was put into a void, against its element, in eV", "methods_and_checks": ["Plane-wave PAW DFT, on paths that a learned potential proposed, in cells of 100 to 120 atoms that learned potentials quenched. The other methods are single points on them, and PBEsol's and RPBE's are scaled to their own volumes. This missed its check. It rests on three loose measurements of Cu's activation energy, with a mark of 25% on average. The last probably includes the energy of solution, and our mean top over the element is 58% under it. We found no value that we could use for amorphous Ta–N, Ta–Si–N, Ti–Si–N, W–N or a carbide. In 32 scored cases in metallic glasses the same barrier was on average 53% off, and too low in all. So these single hops' barriers and rates shouldn't be taken for those of long-range diffusion. No solution energy was checked. Sites differ, so in nitrides and carbides a case's mean solution energy has a standard error of about 0.24 eV (34% of its typical size), and its mean barrier one of 0.23 eV (18%). In other hosts those are 0.16 eV (26%) and 0.18 eV (16%)."], "members": [{"member": "Li", "note": "In 1 of 6 places it took a host atom's site. Its record has doubts on 4 of 6 places.", "r²SCAN": -0.17, "PBEsol": -0.19, "RPBE": -0.08}, {"member": "Be", "note": "In 1 of 6 places it took a host atom's site. Its record has doubts on 3 of 6 places.", "r²SCAN": -0.01, "PBEsol": -0.2, "RPBE": -0.06}, {"member": "B", "note": "Its record has doubts on 4 of 6 places.", "r²SCAN": -0.29, "PBEsol": -0.47, "RPBE": -0.27}, {"member": "Na", "note": "In 1 of 6 places it took a host atom's site. Its record has doubts on 3 of 6 places.", "PBEsol": 1.25, "RPBE": 1.43}, {"member": "Mg", "note": "In 2 of 6 places it took a host atom's site. Its record has doubts on 3 of 6 places.", "r²SCAN": 0.3, "PBEsol": 0.12, "RPBE": 0.36}, {"member": "Al"}, {"member": "P"}, {"member": "K", "note": "In 3 of 6 places it took a host atom's site. Its record has doubts on 3 of 6 places.", "r²SCAN": 3.14, "PBEsol": 2.97, "RPBE": 3.5}, {"member": "Ti", "note": "In 3 of 6 places it took a host atom's site. Its record has doubts on 3 of 6 places.", "r²SCAN": -1.57, "PBEsol": -1.78, "RPBE": -1.43}, {"member": "V", "note": "In 2 of 6 places it took a host atom's site. Its record has doubts on 3 of 6 places.", "r²SCAN": -1.13, "PBEsol": -1.24, "RPBE": -1.04}, {"member": "Cr"}, {"member": "Mn"}, {"member": "Fe"}, {"member": "Co"}, {"member": "Ni"}, {"member": "Cu", "note": "In 2 of 6 places it took a host atom's site. Its record has doubts on 4 of 6 places.", "r²SCAN": 0.0, "PBEsol": -0.21, "RPBE": 0.05}, {"member": "Zn"}, {"member": "Ga"}, {"member": "Ge", "note": "In 4 of 6 places it took a host atom's site. Its record has doubts on 4 of 6 places.", "PBEsol": 0.54, "RPBE": 0.82}, {"member": "Y", "note": "In 2 of 6 places it took a host atom's site. Its record has doubts on 1 of 6 places.", "PBEsol": -1.65, "RPBE": -1.18}, {"member": "Zr"}, {"member": "Nb", "note": "In 3 of 6 places it took a host atom's site. Its record has doubts on 3 of 6 places.", "PBEsol": -1.43, "RPBE": -1.1}, {"member": "Mo"}, {"member": "Ru", "note": "In 2 of 6 places it took a host atom's site. Its record has doubts on 4 of 6 places.", "r²SCAN": -1.06, "RPBE": -1.01}, {"member": "Rh", "note": "In 2 of 6 places it took a host atom's site. Its record has doubts on 3 of 6 places."}, {"member": "Pd"}, {"member": "Ag", "note": "In 3 of 6 places it took a host atom's site. Its record has doubts on 3 of 6 places.", "PBEsol": 1.03}, {"member": "In", "note": "In 1 of 6 places it took a host atom's site. Its record has doubts on 3 of 6 places.", "PBEsol": 0.91, "RPBE": 1.27}, {"member": "Sn"}, {"member": "Sb"}, {"member": "La", "note": "In 2 of 6 places it took a host atom's site. Its record has doubts on 2 of 6 places.", "PBEsol": 0.39}, {"member": "Hf", "note": "In 2 of 6 places it took a host atom's site. Its record has doubts on 4 of 6 places.", "PBEsol": -1.4, "RPBE": -1.0}, {"member": "Ta", "note": "In 1 of 6 places it took a host atom's site. Its record has doubts on 3 of 6 places.", "r²SCAN": -1.17, "PBEsol": -1.45, "RPBE": -1.09}, {"member": "W", "note": "In 3 of 6 places it took a host atom's site. Its record has doubts on 3 of 6 places.", "PBEsol": -0.9, "RPBE": -0.57}, {"member": "Re", "note": "In 1 of 6 places it took a host atom's site. Its record has doubts on 3 of 6 places.", "PBEsol": -0.5, "RPBE": -0.33}, {"member": "Ir", "note": "In 2 of 6 places it took a host atom's site. Its record has doubts on 5 of 6 places.", "r²SCAN": -1.1, "PBEsol": -1.21, "RPBE": -1.03}, {"member": "Pt"}, {"member": "Au", "note": "In 2 of 6 places it took a host atom's site. Its record has doubts on 4 of 6 places.", "PBEsol": 0.45, "RPBE": 0.75}, {"member": "Bi"}]}, {"quantity": "the mean barrier of the lowest single hop that was found from where it came to rest, in eV", "methods_and_checks": ["Plane-wave PAW DFT, on paths that a learned potential proposed, in cells of 100 to 120 atoms that learned potentials quenched. The other methods are single points on them, and PBEsol's and RPBE's are scaled to their own volumes. This missed its check. It rests on three loose measurements of Cu's activation energy, with a mark of 25% on average. The last probably includes the energy of solution, and our mean top over the element is 58% under it. We found no value that we could use for amorphous Ta–N, Ta–Si–N, Ti–Si–N, W–N or a carbide. In 32 scored cases in metallic glasses the same barrier was on average 53% off, and too low in all. So these single hops' barriers and rates shouldn't be taken for those of long-range diffusion. No solution energy was checked. Sites differ, so in nitrides and carbides a case's mean solution energy has a standard error of about 0.24 eV (34% of its typical size), and its mean barrier one of 0.23 eV (18%). In other hosts those are 0.16 eV (26%) and 0.18 eV (16%)."], "members": [{"member": "Li", "note": "In 1 of 6 places it took a host atom's site. Its record has doubts on 4 of 6 places.", "r²SCAN": 1.52, "PBEsol": 1.48, "RPBE": 1.41}, {"member": "Be", "note": "In 1 of 6 places it took a host atom's site. Its record has doubts on 3 of 6 places.", "PBEsol": 0.81, "RPBE": 0.78}, {"member": "B", "note": "Its record has doubts on 4 of 6 places.", "r²SCAN": 1.24, "PBEsol": 1.22, "RPBE": 1.18}, {"member": "Na", "note": "In 1 of 6 places it took a host atom's site. Its record has doubts on 3 of 6 places.", "r²SCAN": 3.65, "PBEsol": 3.82, "RPBE": 3.53}, {"member": "Mg", "note": "In 2 of 6 places it took a host atom's site. Its record has doubts on 3 of 6 places.", "r²SCAN": 4.02, "PBEsol": 4.21, "RPBE": 3.86}, {"member": "Al", "note": "In 4 of 6 places it took a host atom's site. Its record has doubts on 4 of 6 places.", "r²SCAN": 2.15, "PBEsol": 2.12, "RPBE": 2.0}, {"member": "P", "note": "In 2 of 6 places it took a host atom's site. Its record has doubts on 3 of 6 places.", "r²SCAN": 1.68, "PBEsol": 1.7, "RPBE": 1.57}, {"member": "K", "note": "3 of 6 places gave a value. In 3 of 6 places it took a host atom's site. Its record has doubts on 3 of 6 places.", "r²SCAN": 3.78, "PBEsol": 3.79, "RPBE": 3.6}, {"member": "Ti", "note": "In 3 of 6 places it took a host atom's site. Its record has doubts on 3 of 6 places.", "r²SCAN": 2.77, "PBEsol": 2.75, "RPBE": 2.6}, {"member": "V", "note": "In 2 of 6 places it took a host atom's site. Its record has doubts on 3 of 6 places.", "r²SCAN": 2.08, "PBEsol": 2.13, "RPBE": 2.01}, {"member": "Cr"}, {"member": "Mn"}, {"member": "Fe"}, {"member": "Co"}, {"member": "Ni"}, {"member": "Cu", "note": "In 2 of 6 places it took a host atom's site. Its record has doubts on 4 of 6 places.", "r²SCAN": 1.81, "PBEsol": 1.92, "RPBE": 1.69}, {"member": "Zn", "note": "In 4 of 6 places it took a host atom's site. Its record has doubts on 4 of 6 places.", "PBEsol": 1.9, "RPBE": 1.8}, {"member": "Ga", "note": "In 3 of 6 places it took a host atom's site. Its record has doubts on 3 of 6 places.", "r²SCAN": 1.55, "PBEsol": 1.65, "RPBE": 1.52}, {"member": "Ge", "note": "In 4 of 6 places it took a host atom's site. Its record has doubts on 4 of 6 places.", "r²SCAN": 2.07, "PBEsol": 2.14, "RPBE": 1.96}, {"member": "Y", "note": "5 of 6 places gave a value. In 2 of 6 places it took a host atom's site. Its record has doubts on 1 of 6 places.", "r²SCAN": 4.15, "PBEsol": 4.28, "RPBE": 3.98}, {"member": "Zr", "note": "5 of 6 places gave a value. In 1 of 6 places it took a host atom's site. Its record has doubts on 2 of 6 places.", "r²SCAN": 3.27, "PBEsol": 3.37, "RPBE": 3.12}, {"member": "Nb", "note": "In 3 of 6 places it took a host atom's site. Its record has doubts on 3 of 6 places.", "r²SCAN": 2.78, "PBEsol": 2.89, "RPBE": 2.65}, {"member": "Mo", "note": "In 3 of 6 places it took a host atom's site. Its record has doubts on 3 of 6 places.", "r²SCAN": 2.26, "PBEsol": 2.26, "RPBE": 2.12}, {"member": "Ru", "note": "In 2 of 6 places it took a host atom's site. Its record has doubts on 4 of 6 places.", "r²SCAN": 2.27, "PBEsol": 2.27, "RPBE": 2.16}, {"member": "Rh", "note": "In 2 of 6 places it took a host atom's site. Its record has doubts on 3 of 6 places.", "r²SCAN": 1.79, "PBEsol": 1.79, "RPBE": 1.69}, {"member": "Pd", "note": "In 3 of 6 places it took a host atom's site. Its record has doubts on 4 of 6 places.", "r²SCAN": 1.43, "PBEsol": 1.52}, {"member": "Ag", "note": "In 3 of 6 places it took a host atom's site. Its record has doubts on 3 of 6 places.", "PBEsol": 2.74, "RPBE": 2.57}, {"member": "In", "note": "In 1 of 6 places it took a host atom's site. Its record has doubts on 3 of 6 places.", "r²SCAN": 3.4, "PBEsol": 3.46, "RPBE": 3.26}, {"member": "Sn", "note": "In 2 of 6 places it took a host atom's site. Its record has doubts on 3 of 6 places.", "r²SCAN": 3.11, "PBEsol": 3.12, "RPBE": 2.98}, {"member": "Sb", "note": "In 4 of 6 places it took a host atom's site. Its record has doubts on 4 of 6 places.", "PBEsol": 3.59, "RPBE": 3.25}, {"member": "La", "note": "4 of 6 places gave a value. In 2 of 6 places it took a host atom's site. Its record has doubts on 2 of 6 places.", "PBEsol": 3.22, "RPBE": 3.14}, {"member": "Hf", "note": "5 of 6 places gave a value. In 2 of 6 places it took a host atom's site. Its record has doubts on 4 of 6 places.", "r²SCAN": 2.27, "PBEsol": 2.35, "RPBE": 2.16}, {"member": "Ta", "note": "In 1 of 6 places it took a host atom's site. Its record has doubts on 3 of 6 places.", "r²SCAN": 3.21, "PBEsol": 3.28, "RPBE": 3.02}, {"member": "W", "note": "In 3 of 6 places it took a host atom's site. Its record has doubts on 3 of 6 places.", "r²SCAN": 2.78, "PBEsol": 2.73, "RPBE": 2.6}, {"member": "Re", "note": "In 1 of 6 places it took a host atom's site. Its record has doubts on 3 of 6 places.", "r²SCAN": 2.33, "PBEsol": 2.27, "RPBE": 2.17}, {"member": "Ir", "note": "In 2 of 6 places it took a host atom's site. Its record has doubts on 5 of 6 places.", "r²SCAN": 2.03, "PBEsol": 2.17, "RPBE": 1.95}, {"member": "Pt", "note": "In 3 of 6 places it took a host atom's site. Its record has doubts on 4 of 6 places.", "r²SCAN": 1.89, "PBEsol": 2.0, "RPBE": 1.8}, {"member": "Au", "note": "In 2 of 6 places it took a host atom's site. Its record has doubts on 4 of 6 places.", "r²SCAN": 2.43, "PBEsol": 2.53, "RPBE": 2.33}, {"member": "Bi", "note": "Its record has doubts on 3 of 6 places.", "r²SCAN": 4.77, "PBEsol": 4.89, "RPBE": 4.59}]}, {"quantity": "the mean energy at that hop's top, against the guest's element, in eV", "methods_and_checks": ["Plane-wave PAW DFT, on paths that a learned potential proposed, in cells of 100 to 120 atoms that learned potentials quenched. The other methods are single points on them, and PBEsol's and RPBE's are scaled to their own volumes. This missed its check. It rests on three loose measurements of Cu's activation energy, with a mark of 25% on average. The last probably includes the energy of solution, and our mean top over the element is 58% under it. We found no value that we could use for amorphous Ta–N, Ta–Si–N, Ti–Si–N, W–N or a carbide. In 32 scored cases in metallic glasses the same barrier was on average 53% off, and too low in all. So these single hops' barriers and rates shouldn't be taken for those of long-range diffusion. No solution energy was checked. Sites differ, so in nitrides and carbides a case's mean solution energy has a standard error of about 0.24 eV (34% of its typical size), and its mean barrier one of 0.23 eV (18%). In other hosts those are 0.16 eV (26%) and 0.18 eV (16%)."]}]}